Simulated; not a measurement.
{"formula": "Cs4PuCl7", "space_group": "C2/m", "property": "relaxed structure and formation energy", "method": {"name": "r²SCAN+rVV10", "program": "dft", "known_error": "On compounds of Pa to Cm in our tests, with or without rVV10, it missed over 50 measured formation enthalpies by 0.07 to 0.08 eV per atom and 147 volumes by 2.2% on average."}, "notes": ["A learned potential took the relaxation's first steps, and DFT finished it. No distortion of lower symmetry was looked for, except any that an order of spins or orbitals brings, so the crystal may be unstable against one.", "The values with spin–orbit coupling rest on a further run, with no atom moved and the spins started along c. All the others leave it out. With Pa to Cm we haven't tested the coupling's effect on the formation energy against measurement, and it can differ much between functionals and between programs.", "The hull is built from a list of measured and predicted phases of these elements, in the same method. Most of those were relaxed by a learned potential and then loosely by DFT, which in a few left the potential's cell as it was.", "In our tests the cohesive energies of Th to Cm missed by up to 1 eV per atom.", "The density takes Pu's mass number as 244.", "A label such as Cs1 counts that element's sites, in the structure's order.", "The formation energy is relative to bcc Cs, distorted δ-Pu (not its usual form, antiferromagnetic in r²SCAN+rVV10, unlike the real metal) and Cl₂ molecules.", "Our list of phases has no other structure of this formula, so none was compared.", "A partly filled 5f shell has several states in r²SCAN, and a calculation can end in one that is up to 0.1 eV per atom above the lowest, with another gap and another ranking of the magnetic orders.", "The moments on plutonium are the spins alone, without the orbital moment, which opposes the spin and is usually as large or larger. The real moments on plutonium, and their order, may be quite different, or they may vanish. With five 5f electrons plutonium's real moment is about 1 μB at most, and with six it is zero, so a larger spin here doesn't mean a larger real moment.", "Plutonium has no stable isotope, so this crystal is radioactive.", "With spin–orbit coupling a gap in r²SCAN+rVV10 is usually too narrow, so it needn't be nearer the real one than the gap without.", "r²SCAN+rVV10 can choose the wrong magnetic order, or give one to a crystal that really has none."], "caution": "Some of these results are doubtful; see the notes after them.", "structure": {"cell": {"a": 23.724, "b": 5.523, "c": 7.424, "beta": 104.4}, "sites": [["Cs", "4i", 0.301, 0, 0.7931], ["Cs", "4i", 0.418, 0, 0.3576], ["Pu", "2a", 0, 0, 0], ["Cl", "2b", 0, 0.5, 0], ["Cl", "4i", 0.0531, 0, 0.3614], ["Cl", "4i", 0.107, 0, 0.9366], ["Cl", "4i", 0.2797, 0, 0.2914]], "relaxed_in": "r²SCAN+rVV10", "before_relaxation": {"source": "a calculated one from the Alexandria database", "space_group": "C2/m", "cell": {"a": 25.533, "b": 5.44, "c": 7.966, "beta": 107.33}, "sites": [["Cs", "4i", 0.2973, 0, 0.7687], ["Cs", "4i", 0.4159, 0, 0.346], ["Pu", "2a", 0, 0, 0], ["Cl", "2b", 0, 0.5, 0], ["Cl", "4i", 0.0437, 0, 0.3513], ["Cl", "4i", 0.103, 0, 0.9649], ["Cl", "4i", 0.2852, 0, 0.3186]]}}, "values": {"formation_energy_eV_per_atom": -2.343, "energy_above_hull_meV_per_atom": 94, "cohesive_energy_eV_per_atom": 3.68, "band_gap_eV": 0.98, "gap_is_direct": false, "least_direct_gap_eV": 1.02, "density_g_per_cm3": 3.61, "volume_Å3_per_atom": 39.26, "magnetic_order": "ferromagnetic", "kind_of_order_is_decided_in_this_method": false, "net_moment_μB_per_formula_unit": 5.0, "formation_energy_with_spin_orbit_eV_per_atom": -2.334, "band_gap_with_spin_orbit_eV": 0.77, "dimensions_of_bonding": 3, "is_polar": false, "nearest_neighbours_Å": {"Pu–Cl": 2.67, "Cs–Cl": 3.19}, "neighbours": {"Cs1": "6 Cl at 3.33 to 3.86 Å [1 more Cl at 4.59 Å]", "Cs2": "6 Cl at 3.19 to 3.66 Å [2 more Cl at 4.23 Å]", "Pu": "6 Cl (2 at 2.67, 2 at 2.70 and 2 at 2.76 Å) [PuCl₆ octahedron, angles 87 to 93°]", "Cl1": "2 Pu at 2.76 Å (180° apart) and 2 Cs at 3.66 Å", "Cl2": "1 Pu at 2.67 Å and 2 Cs at 3.43 Å", "Cl3": "1 Pu at 2.70 Å and 4 Cs (2 at 3.48 and 2 at 3.77 Å)", "Cl4": "5 Cs at 3.19 to 3.86 Å"}, "shortest_distances_of_other_pairs_Å": {"Cs–Cs": 3.94}, "lowest_mixture_of_other_formulas": [{"formula": "Cs3PuCl6", "space_group": "C2/c", "share_of_atoms": 0.833, "formation_energy_eV_per_atom": -2.456, "structure_is_by_analogy": true}, {"formula": "CsCl", "space_group": "Pm-3m", "share_of_atoms": 0.167, "formation_energy_eV_per_atom": -2.341, "structure_is_from": "the Materials Project"}], "energy_above_that_mixture_meV_per_atom": 94}, "notes_on_the_results": {"notes": ["Through its 6 Cl, Pu shares corners with 2 Pu (Pu–Cl–Pu 180°). That count leaves out Cs.", "The magnetic order is undecided, since the lowest states are too close to rank with confidence.", "The band gap is indirect, from the zone-boundary point k = (0, 0, 0.5) to the zone-boundary point k = (0.5, 0.5, 0). Both edges of the gap belong to the majority spin. The least direct gap within one spin lies at the zone-boundary point k = (0.5, 0.5, 0). r²SCAN puts the filled 5f levels of plutonium too high and the empty ones too low, so the real gap may be much wider than r²SCAN's, as it was by 1.5 to 2 eV in our tests of three dioxides. Here k is in the reciprocal axes of the conventional cell.", "A run with spin–orbit coupling can settle in several states, so it was started both afresh and from the saved density of a run without the coupling. The start from the density gives the values with the coupling, since it ended 47 meV per Pu atom below the fresh start, which had a gap of 0.85 eV. These starts can't rule out a still lower state. Each run that read the density was on the DFT code, and its time includes a repeat of the run that saved it."]}, "run_times": {"relaxation_and_ground_state": ["The learned potential PET-OMat, first guess at the structure, which DFT may not use (12 atoms): 7 s on 4 vCPUs (AMD EPYC).", "r²SCAN+rVV10 single point, 2 runs (12 atoms, spin-polarised): 97 s (30 k-points, light settings) and 3.2 min (25 k-points) on 4 vCPUs (Intel Xeon).", "r²SCAN+rVV10 single point, 16 runs (spin-polarised): from 23 s (12 atoms, 40 k-points, light settings) to 81 s (12 atoms, 120 k-points) on 16 vCPUs (Intel Xeon), summing to 12 min.", "r²SCAN+rVV10 relaxation, 6 runs (spin-polarised): from 2.0 min (12 atoms, 100 k-points, 2 steps) to 9.0 min (12 atoms, 25 k-points, 16 steps) on 16 vCPUs (Intel Xeon), summing to 24 min.", "r²SCAN+rVV10 single point with band energies, 3 runs (12 atoms, spin-polarised): from 59 s (30 k-points, bands at 12 k-points) to 2.4 min (120 k-points, bands at 28 k-points) on 16 vCPUs (Intel Xeon), summing to 5.0 min.", "r²SCAN+rVV10+SOC single point with band energies, 2 runs (12 atoms, 30 k-points): 11 min (bands at 12 k-points) and 12 min (with a search for the band edges over many further k-points) on 16 vCPUs (Intel Xeon).", "r²SCAN+rVV10+SOC single point with band energies, 2 runs (12 atoms, 30 k-points): 9.4 min (bands at 12 k-points) and 74 min (with a search for the band edges over many further k-points) on 4 vCPUs (Intel Xeon).", "Together these used 23 vCPU-hours."]}}